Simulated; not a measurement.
{"material": "amorphous Ta₇₃Hf₁₉La₈ oxide", "nominal_atomic_percent": {"Hf": 5.71, "La": 2.41, "O": 69.92, "Ta": 21.95}, "how_its_cells_were_made": "The learned potential PET-MAD-S 1.6 cooled 6 melts of about 99 atoms (starting temperature 4100 to 4400 K) at 90 to 97 K/ps, with its pressure corrected to DFT's, to 45% of their starting temperature, and then to 300 K in a few ps. VASP, in r²SCAN+rVV10 without spin, then relaxed each glass's atoms and volume at 0 K. Springs kept the hot anions from pairing. So fast a quench leaves more disorder than a real glass has, and the composition may really crystallise or unmix.", "cell": "Number 2 of 6. One cell's values scatter about the glass's.", "atoms_in_the_cell": {"Hf": 5, "La": 3, "O": 67, "Ta": 21}, "structure": {"method": "A learned potential's quench, last relaxed in r²SCAN+rVV10 by our DFT code.", "cubic_cell_side_angstrom": 10.954, "positions_angstrom": {"Hf": [[7.27, 5.51, 10.24], [9.61, 0.52, 6.33], [2.96, 7.82, 3.38], [0.07, 2.67, 8.69], [3.06, 9.55, 6.01]], "La": [[0.15, 2.07, 2.96], [4.29, 3.98, 7.97], [5.81, 0.76, 5.54]], "O": [[1.13, 2.02, 10.27], [1.88, 8.52, 1.87], [4.8, 7.72, 2.62], [4.59, 7.77, 8.35], [7.04, 10.3, 9.47], [2.7, 0.6, 1.11], [3.42, 5.91, 0.53], [6.8, 1.6, 0.69], [3.73, 3.22, 5.55], [7.08, 3.43, 3.55], [5.42, 5.53, 6.64], [5.44, 8.49, 0.07], [5.33, 5.68, 9.83], [2.76, 5.71, 8.26], [8.67, 1.19, 2.52], [0.28, 7.26, 9.49], [9.88, 8.68, 1.28], [7.57, 10.03, 1.23], [9.07, 7.72, 5.68], [0.08, 0.64, 7.97], [2.26, 1.22, 3.77], [1.05, 3.85, 1.54], [10.54, 7.32, 3.6], [10.9, 10.8, 2.39], [7.5, 4.29, 8.69], [6.02, 2.44, 7.28], [1.17, 4.8, 10.19], [6.48, 9.78, 3.93], [6.99, 4.2, 0.81], [5.04, 9.53, 6.34], [3.12, 0.59, 6.16], [5.1, 5.0, 3.96], [9.15, 10.26, 4.5], [9.02, 5.8, 0.42], [3.51, 3.08, 10.2], [3.51, 3.51, 2.1], [7.9, 4.57, 5.91], [0.16, 6.45, 1.21], [2.54, 5.87, 3.52], [8.3, 5.78, 3.32], [8.23, 8.44, 3.16], [3.69, 9.83, 3.92], [1.62, 8.78, 4.68], [7.3, 7.22, 1.35], [4.7, 0.71, 10.06], [7.89, 10.2, 6.69], [1.97, 8.84, 7.55], [7.74, 7.37, 9.48], [1.88, 2.75, 7.53], [5.08, 10.35, 1.63], [9.21, 2.12, 7.84], [10.83, 4.53, 7.9], [3.7, 7.54, 5.44], [9.49, 3.59, 1.87], [6.51, 7.19, 4.84], [7.01, 8.0, 7.03], [0.63, 6.69, 6.47], [10.78, 9.67, 6.41], [9.81, 3.45, 10.15], [2.32, 10.88, 8.98], [4.97, 1.45, 3.48], [2.57, 8.04, 10.38], [0.5, 9.78, 10.4], [1.57, 3.56, 4.43], [9.66, 9.29, 8.63], [8.03, 1.75, 5.71], [0.15, 1.59, 5.42]], "Ta": [[10.53, 4.57, 0.46], [2.04, 2.13, 5.73], [2.67, 4.26, 0.48], [10.93, 8.0, 5.33], [2.79, 1.12, 10.29], [3.66, 0.38, 2.82], [5.2, 7.37, 6.59], [0.83, 8.16, 0.36], [7.74, 3.15, 7.16], [9.16, 10.28, 2.53], [7.68, 2.89, 1.91], [0.95, 6.01, 8.25], [9.24, 7.01, 2.07], [6.13, 10.95, 0.1], [7.66, 8.86, 5.21], [3.35, 4.25, 3.83], [6.92, 5.27, 4.45], [4.29, 7.32, 10.18], [7.88, 8.93, 8.52], [6.34, 8.66, 2.16], [0.65, 9.85, 8.46]]}}, "density": {"method": "The volume that VASP's r²SCAN+rVV10 gave after the learned potential's quench.", "known_error": "It was 4% from the measured density (root mean square) in 45 oxide glasses and dense films.", "g_per_cm3": 7.81}, "thermal_conductivity": {"method": "Calculated by the harmonic theory of Allen and Feldman, in r²SCAN+rVV10 without spin, by our plane-wave PAW DFT code. That relaxed the cell's atoms again at its volume, to 0.003 eV/Å, and found its force constants by perturbation theory, at 500 eV and Γ. They were interpolated to 4×4×4 wavevectors, with the long-ranged forces of the Born charges. A mode's diffusivity sums its couplings to the others by the heat flux, and we gave that sum's delta function a Gaussian's standard deviation of 1.1 meV, which is four spacings of the lower half of the modes. The modes have Bose–Einstein statistics, and the structure is frozen at every temperature. Anharmonicity, the long free paths of sound waves, any electrons' heat and a film's interfaces are left out.", "known_error": "It usually reads low, and it failed its check on films. For about 55 bulk oxide glasses at room temperature, it gave a median 0.8 of the measured value, and 0.65 to 1.1 for eight in ten. About a quarter of those were measured as diffusivities, which we multiplied by our own heat capacities. For 19 oxide and nitride films the median was 0.8 too, but that range was 0.5 to 1.6, and it predicted the changes between one laboratory's films no better than assuming none. In–Zn and In–Ga–Zn oxides read 0.45 to 0.75, and no oxide of Hf or Zr could be checked. Other temperatures are nearly unchecked, and the cold values can be much lower still, as Si₃N₄'s was at 100 K.", "cautions": ["Some of these results are doubtful; see the notes after them."], "at_300_k_w_per_m_k": 0.704, "along_x_y_and_z_at_300_k_w_per_m_k": [0.724, 0.674, 0.713], "by_temperature_w_per_m_k": {"100 K": 0.381, "150 K": 0.503, "200 K": 0.591, "250 K": 0.656, "300 K": 0.704, "400 K": 0.766, "500 K": 0.803, "600 K": 0.826}, "notes_on_the_results": {"cautions": ["In this cell, some interpolated modes away from Γ are imaginary, and are left out."]}}, "dielectric_response": {"method": "Perturbation theory in r²SCAN+rVV10 by our DFT code, on a shifted 2×2×2 mesh, with the ions' part from the harmonic modes at Γ. One soft mode can dominate that part in a cell.", "known_error": "These weren't themselves checked against measurements. In 356 oxide cells both constants were a median 2% above those of a method in VASP, whose static constant erred by about 25% against measured oxides. That one was 1.6 to 1.8 times too high for five of nine films with much La or Zr, and only 0.4 to 0.6 of the four highest measured constants, those of Nb₂O₅, SrTa₂O₆, LaLuO₃ and a bismuth borate.", "electronic_dielectric_constant": 4.31, "static_dielectric_constant": 21.9, "mean_born_charges_e": {"Hf": 5.56, "La": 4.36, "O": -2.48, "Ta": 5.96}}, "run_times": ["r²SCAN+rVV10 relaxation, perturbation theory with a field and Allen–Feldman sums in our DFT code (96 atoms): 601 s on 16 vCPUs (AMD EPYC)."]}